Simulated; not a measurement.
{"formula": "LiFeV(PO4)2(OH)2", "space_group": "P1", "property": "effective masses", "method": {"name": "r²SCAN+U without spin–orbit coupling or phonons, as the bare bands' conductivity masses, averaged over each edge's carriers at 300 K", "program": "The DFT code and BoltzTraP2 26.3.1"}, "notes": ["A carrier's mass is the harmonic mean over directions.", "The distance to the next band is the least at one k-point, among the states within 0.1 eV of the edge.", "The moments are held in their order, which a real crystal may have lost at 300 K. Another order, even of nearly the same energy, can halve or double a heavy mass.", "Values are capped at 50 mₑ. A heavier mass is only rough, and the interpolation's noise can make it far too light.", "These masses can depend strongly on the U, and with the same U two codes differed by a quarter in one of our tests. Real carriers in such a crystal may hop as small polarons, which are left out.", "The remaining notes are on the crystal's structure and ground state.", "In our tests on oxides, the gap in r²SCAN with a U missed measured ones by 0.5 eV on average, and was about as often too wide as too narrow.", "r²SCAN+U can choose the wrong magnetic order, or give one to a crystal that really has none."], "caution": "Some of these results are doubtful; see the notes after them.", "values": {"electron_mass_mₑ": 2.7, "electron_masses_by_direction_mₑ": {"along b": 0.92, "at 16° from c": 34, "normal to the bc plane": "over 50"}, "electron_density_of_states_mass_mₑ": 5.9, "effective_density_of_conduction_states_at_300_K_per_cm3": 3.6e+20, "distance_to_the_next_conduction_band_of_its_spin_eV": 0.14, "hole_mass_mₑ": 9.0, "hole_masses_by_direction_mₑ": {"at 6° from c": 4.2, "at 11° from b": 12, "at 4° from the normal to the bc plane": "over 50"}, "hole_density_of_states_mass_mₑ": 7.0, "effective_density_of_valence_states_at_300_K_per_cm3": 4.6e+20, "distance_to_the_next_valence_band_of_its_spin_eV": 0.46}, "structure": {"cell": {"a": 5.245, "b": 5.235, "c": 7.312, "alpha": 105.99, "beta": 109.13, "gamma": 98.63}, "sites": [["Li", "1a", -0.0304, -0.0148, -0.0141], ["Fe", "1a", 0.7885, 0.4079, 0.8561], ["V", "1a", 0.7977, 0.4238, 0.3663], ["H", "1a", 0.1348, 0.445, 0.1982], ["H", "1a", 0.4742, 0.4704, 0.5434], ["P", "1a", 0.1279, 0.077, 0.6286], ["P", "1a", 0.469, 0.7639, 0.0964], ["O", "1a", 0.0438, 0.7752, 0.4791], ["O", "1a", 0.0911, 0.2699, 0.5009], ["O", "1a", 0.1609, 0.6942, 0.9545], ["O", "1a", 0.4324, 0.1484, 0.7722], ["O", "1a", 0.4971, 0.577, 0.2289], ["O", "1a", 0.5478, 0.07, 0.2347], ["O", "1a", 0.6734, 0.4821, 0.5884], ["O", "1a", 0.662, 0.7313, 0.9791], ["O", "1a", 0.9429, 0.102, 0.7531], ["O", "1a", 0.9348, 0.3501, 0.1358]], "relaxed_in": "r²SCAN+U (U = 2.5 eV on Fe and 1 eV on V)", "starting_structure": "a calculated one from the Materials Project"}, "ground_state": {"method": "r²SCAN+U", "program": "dft", "energy_above_hull_meV_per_atom": 14, "magnetic_order": "antiferromagnetic"}, "notes_on_the_results": {"notes": ["Electrons: 0.92 mₑ along b, 34.2 at 16° from c and 1600 normal to the bc plane, with a harmonic mean of 2.70. Their density-of-states mass, with all bands and valleys, is 5.90 mₑ. At the edge's own wavevector, the next band of its spin lies 0.23 eV higher. Among the states within 0.1 eV of the edge, that vertical distance falls to about 0.14 eV.", "Holes: 4.23 mₑ at 6° from c, 12.1 at 11° from b and 61 at 4° from the normal to the bc plane, with a harmonic mean of 8.95. Their density-of-states mass, with all bands and valleys, is 7.00 mₑ. At the edge's own wavevector, the next band of its spin lies 0.61 eV lower. Among the states within 0.1 eV of the edge, that vertical distance falls to about 0.46 eV.", "The gap of these bands, 1.46 eV, is well under HSE06's, 3.08, but HSE06 can overstate the gaps of such compounds, so either may be the nearer.", "The magnetic cell is twice as large as the crystal's primitive cell. That folds the bands, so the next band can be the same one, brought from another wavevector."], "on_the_method": {"known_error": "We have no test on magnets or on bands as narrow as its holes', whose masses depend strongly on the functional and the U, and whose real carriers often hop as small polarons."}}, "run_times": {"this_property": ["r²SCAN+U single point with band energies, 5 runs (34 atoms, 140 k-points, spin-polarised): from 2.5 min (bands at 86 k-points) to 8.2 min (bands at 320 k-points) on 16 vCPUs (Intel Xeon), summing to 22 min.", "BoltzTraP2, band interpolation and Boltzmann transport (34 atoms, 6 bands, 624 irreducible k-points): 8 s on 4 vCPUs (AMD EPYC).", "Together these used 6.0 vCPU-hours."]}}